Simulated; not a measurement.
{"formula": "CeAg3Br7", "space_group": "Cm", "property": "Bader charges", "method": {"name": "r²SCAN+rVV10, with Bader's analysis of the density", "program": "our DFT code", "known_error": "In our tests on over 100 crystals, our DFT code's and VASP's mean charges of an element differed by 0.01 e in the median, and by about 0.3 e at most, in perchlorates, where our DFT code's match a calculation with all the electrons."}, "notes": ["Sites are numbered by element in the order of the structure's list, and are given only where an element's atoms differ by 0.05 e or more.", "A Bader charge is not an oxidation state: in a salt it's usually smaller, and in an alloy it also counts how the atoms share the space.", "Our own script averages the atoms' charges, and gives any maximum of the density on a bond between two like atoms of a non-metal or metalloid to those atoms.", "The remaining notes are on the crystal's structure and ground state.", "r²SCAN leaves the 4f electron of trivalent Ce at the Fermi level, which can make an insulator a metal. A partly filled 4f shell has several states in r²SCAN, and a calculation can end in one that is up to 0.1 eV per atom above the lowest.", "r²SCAN+rVV10 puts Cu's and Ag's filled d levels too high, so such a compound's gap is typically 1 to 2 eV too narrow, and can close."], "caution": "The crystal's structure or ground state is in some doubt; see the notes after the results.", "values": {"mean_charges_e": {"Ag": 0.54, "Ce": 2.04, "Br": -0.52}, "charges_of_unlike_sites_e": {"Br1": -0.54, "Br2": -0.52, "Br3": -0.48, "Br4": -0.53, "Br5": -0.53}, "mean_basin_volumes_Å3": {"Ag": 22.0, "Ce": 19.1, "Br": 35.4}}, "structure": {"cell": {"a": 13.035, "b": 7.827, "c": 9.54, "beta": 134.17}, "sites": [["Ag", "2a", 0, 0, 0], ["Ag", "4b", 0.0245, 0.2817, 0.6055], ["Ce", "2a", 0.522, 0, 0.0988], ["Br", "2a", 0.4283, 0, 0.7315], ["Br", "2a", 0.5843, 0, 0.4547], ["Br", "2a", 0.9739, 0, 0.6966], ["Br", "4b", 0.2214, 0.2444, 0.2361], ["Br", "4b", 0.3218, 0.2596, 0.9584]], "relaxed_in": "r²SCAN+rVV10", "starting_structure": "a calculated one from the Alexandria database"}, "ground_state": {"method": "r²SCAN+rVV10", "program": "our DFT code", "energy_above_hull_meV_per_atom": 79, "magnetic_order": "none"}, "notes_on_the_results": {"notes": ["The basins leave out 5% of the cell, where the density is under 0.001 electrons per bohr³.", "The remaining notes are on the crystal's structure and ground state.", "The crystal's relaxation moved far from the starting structure.", "Its Ce comes out tetravalent, with no moment, which is doubtful in a compound without N, O, F or Cl: in our tests Ce was trivalent in all 30 such compounds that had a gap and a measured structure, though most of their formulas ask for that. So the real crystal, if it exists, may have moments on Ce, and then a narrower gap or none, whatever the method's usual error."]}, "run_times": {"this_property": ["Our DFT code, r²SCAN+rVV10 single point with Bader charges (11 atoms, 108 k-points): 56 s on 16 vCPUs (Intel Xeon)."]}}